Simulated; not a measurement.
{"formula": "Ba3Ca4Au4", "space_group": "Immm", "property": "plasma frequency and Fermi velocity", "method": {"name": "r²SCAN", "program": "The DFT code and BoltzTraP2 26.3.1", "known_error": "In our tests on 28 metals, its plasma frequencies missed the measured ones by 13% in the median and were mostly too high, most of all in the magnets Fe and FeSn, at 1.7 and 2.6 times the measured."}, "notes": ["BoltzTraP2 interpolated the bands from 766 irreducible k-points. The sums over the Fermi surface are at 300 K, without spin–orbit coupling. The plasma frequency is Drude's, unscreened. All electrons are taken to have one mean free path λ, which isn't calculated. Correlations that make electrons heavier are left out."], "values": {"plasma_frequency_eV": 2.55, "rms_fermi_velocity_1e5_m_per_s": 3.22, "resistivity_times_mean_free_path_1e-16_ohm_m2": 27.4, "lowest_plasma_frequency_eV": 2.34, "highest_plasma_frequency_eV": 2.79, "resistivity_times_mean_free_path_along_best_axis_1e-16_ohm_m2": 22.8, "resistivity_times_mean_free_path_along_worst_axis_1e-16_ohm_m2": 31.4}, "structure": {"cell": {"a": 4.374, "b": 9.466, "c": 17.6}, "sites": [["Ba", "2a", 0, 0, 0], ["Ba", "4j", 0.5, 0, 0.3965], ["Ca", "8l", 0, 0.3121, 0.3255], ["Au", "4h", 0, 0.2211, 0.5], ["Au", "4i", 0, 0, 0.2443]], "relaxed_in": "r²SCAN", "starting_structure": "a calculated one from the Alexandria database"}, "ground_state": {"method": "r²SCAN", "program": "dft", "energy_above_hull_meV_per_atom": 38, "magnetic_order": "none"}, "notes_on_the_results": {"notes": ["The plasma frequency is 2.79 eV along c, 2.48 along b and 2.34 along a, with a root mean square of 2.55. On their own k-mesh, these sums have 0.79 states per eV and atom at the Fermi level.", "The resistivity times λ is 22.8 × 10⁻¹⁶ Ω m² along c, 29.8 along b and 31.4 along a, with a harmonic mean of 27.4."]}, "run_times": {"this_property": ["r²SCAN single point with band energies, 7 runs (11 atoms, 135 k-points): from 13 s (bands at 48 k-points) to 39 s (bands at 766 k-points) on 16 vCPUs (AMD EPYC), summing to 2.9 min.", "BoltzTraP2, band interpolation and Boltzmann transport, 4 runs (11 atoms, 8 bands): from 2 s (48 irreducible k-points) to 5 s (766 irreducible k-points) on 4 vCPUs (AMD EPYC), summing to 13 s.", "Together these used 47 vCPU-minutes."]}}